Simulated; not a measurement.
{"formula": "C7H9N2NaO6", "space_group": "P-1", "property": "Seebeck coefficient against doping and temperature", "of": {"carriers": "holes"}, "method": {"name": "Boltzmann equation at a constant relaxation time, on r²SCAN's bands with spin–orbit coupling and without rVV10", "program": "The DFT code and BoltzTraP2 26.3.1", "known_error": "In our only tests with gaps over 1 eV in r²SCAN, on three oxides and TiCoSb, whose gaps reach 2.2 eV, it fell short of all 14 measured coefficients, typically by a third. Our checks add no k-points between the lines that a note describes, so a value can occasionally be off by several times what they show, above all where many bands cross near an edge, as in a supercell."}, "notes": ["Each mass is that of one parabolic band with as many holes and the same conductivity or Seebeck coefficient. Those are of the holes alone, and count the undoped crystal's own among them.", "While one sign of carrier conducts, the coefficient depends on how the relaxation time changes with energy, and not on its length. The second set of values has scattering in proportion to the density of states, which in doped crystals missed measurements by more, nearly always falling short, and sometimes had the wrong sign.", "The highest power factor is sought among the dopings of 10¹⁷ to 10²¹ per cm³ that give the coefficient the carriers' own sign, and leave the Fermi level within 0.5 eV of the gap.", "Doping only moves the Fermi level in the static crystal's bands, which is crude at 10²¹ per cm³. Phonon drag and polarons are left out, and whether the crystal can be so doped or so heated isn't calculated.", "The remaining notes are on the crystal's structure and ground state.", "The gap in r²SCAN+rVV10 is typically 20 to 30% too narrow, by our tests."], "caution": "Some of these results are doubtful; see the notes after them.", "structure": {"cell": {"a": 6.45, "b": 6.84, "c": 11.637, "alpha": 74.85, "beta": 85.62, "gamma": 66.86}, "sites": [["Na", "2i", 0.2262, 0.0805, 0.4406], ["C", "2i", 0.2091, 0.2002, 0.9507], ["C", "2i", 0.2291, 0.0363, 0.053], ["C", "2i", 0.2475, 0.1495, 0.8397], ["C", "2i", 0.2831, 0.8182, 0.0526], ["C", "2i", 0.3053, 0.9286, 0.8367], ["C", "2i", 0.3182, 0.7702, 0.9429], ["C", "2i", 0.3674, 0.8538, 0.7242], ["O", "2i", 0.1376, 0.2894, 0.1668], ["O", "2i", 0.163, 0.7546, 0.5199], ["O", "2i", 0.2118, 0.95, 0.2582], ["O", "2i", 0.2106, 0.4521, 0.3957], ["O", "2i", 0.3972, 0.6568, 0.7291], ["O", "2i", 0.3944, 0.985, 0.6314], ["N", "2i", 0.1903, 0.0962, 0.1665], ["N", "2i", 0.222, 0.3156, 0.7387], ["H", "2i", 0.0799, 0.535, 0.3407], ["H", "2i", 0.1628, 0.3678, 0.9557], ["H", "2i", 0.1914, 0.6388, 0.4785], ["H", "2i", 0.2659, 0.6922, 0.5892], ["H", "2i", 0.2468, 0.4468, 0.7506], ["H", "2i", 0.2988, 0.6935, 0.1345], ["H", "2i", 0.3004, 0.2579, 0.668], ["H", "2i", 0.3448, 0.435, 0.347], ["H", "2i", 0.3602, 0.6041, 0.9363]], "relaxed_in": "r²SCAN+rVV10", "starting_structure": "a measured one from the Crystallography Open Database"}, "values": {"net_doping_per_cm3": [1e+18, 1e+19, 1e+20, 1e+21], "seebeck_coefficient_microvolt_per_K": {"300 K": [705, 507, 307, 99], "600 K": [743, 545, 345, 140], "900 K": [745, 561, 362, 154]}, "seebeck_coefficient_with_scattering_by_density_of_states_microvolt_per_K": {"300 K": [746, 547, 348, 141], "600 K": [794, 596, 396, 188], "900 K": [793, 604, 404, 190]}, "seebeck_coefficient_by_axis_microvolt_per_K": {"best conducting": {"300 K": [706, 508, 308, 99], "600 K": [744, 545, 346, 140], "900 K": [746, 561, 362, 154]}, "second": {"300 K": [639, 440, 240, 39], "600 K": [680, 481, 282, 76], "900 K": [549, 504, 307, 106]}, "third": {"300 K": [636, 437, 239, 51], "600 K": [686, 488, 289, 89], "900 K": [668, 514, 315, 114]}}, "conductivity_over_relaxation_time_1e18_per_ohm_m_s": {"300 K": [0.0054, 0.054, 0.54, 5.1], "600 K": [0.0053, 0.053, 0.53, 5.2], "900 K": [0.0056, 0.053, 0.53, 5.3]}, "conductivity_over_relaxation_time_by_axis_1e18_per_ohm_m_s": {"best conducting": {"300 K": [0.016, 0.16, 1.6, 15], "600 K": [0.016, 0.16, 1.6, 16], "900 K": [0.017, 0.16, 1.6, 16]}, "second": {"300 K": [0.0002, 0.0019, 0.018, 0.097], "600 K": [0.00011, 0.0011, 0.011, 0.074], "900 K": [9.9e-05, 0.00085, 0.0082, 0.063]}, "third": {"300 K": [3.9e-05, 0.00038, 0.0036, 0.019], "600 K": [2.3e-05, 0.00023, 0.0022, 0.016], "900 K": [1.9e-05, 0.00018, 0.0017, 0.014]}}, "undoped_seebeck_coefficient_microvolt_per_K": {"900 K": 733}, "undoped_seebeck_coefficient_with_scattering_by_density_of_states_microvolt_per_K": {"900 K": 865}, "undoped_seebeck_coefficient_by_axis_microvolt_per_K": {"best conducting": {"900 K": 746}, "second": {"900 K": -228}, "third": {"900 K": 415}}, "undoped_conductivity_over_relaxation_time_1e18_per_ohm_m_s": {"900 K": 0.0015}, "undoped_conductivity_over_relaxation_time_by_axis_1e18_per_ohm_m_s": {"best conducting": {"900 K": 0.0045}, "second": {"900 K": 5.8e-05}, "third": {"900 K": 6.3e-06}}, "undoped_carriers_of_each_sign_per_cm3": {"900 K": 2.6e+17}, "fermi_level_below_the_valence_band_top_eV": {"300 K": [-0.17, -0.11, -0.04, 0.04], "600 K": [-0.36, -0.24, -0.12, 0.04], "900 K": [-0.55, -0.38, -0.2, 0.02]}, "conductivity_mass_in_electron_masses": {"300 K": [5.2, 5.2, 5.2, 5.5], "600 K": [5.3, 5.3, 5.3, 5.4], "900 K": [5.3, 5.3, 5.3, 5.3]}, "seebeck_mass_in_electron_masses": {"300 K": [5.2, 5.1, 5.0, 3.5], "600 K": [3.5, 3.5, 3.4, 2.8], "900 K": [2.6, 2.6, 2.6, 2.1]}, "highest_power_factor_over_relaxation_time_1e10_W_per_m_K2_s": {"300 K": 7.2, "600 K": 11, "900 K": 13}, "doping_at_that_power_factor_per_cm3": {"300 K": 4e+20, "600 K": 6e+20, "900 K": 7e+20}, "seebeck_coefficient_at_that_power_factor_microvolt_per_K": {"300 K": 184, "600 K": 182, "900 K": 187}, "gap_of_these_bands_eV": 1.4}, "ground_state": {"method": "r²SCAN+rVV10", "program": "dft", "energy_above_hull_meV_per_atom": 259, "magnetic_order": "none"}, "notes_on_the_results": {"notes": ["The undoped crystal's own electrons and holes change the coefficient by 10 μV/K or more up to 10¹⁸ per cm³ at 900 K, and the second set's often at heavier doping and lower temperature too. Those values hang on the gap, and on giving electrons and holes the same relaxation time. r²SCAN usually makes a gap too narrow. HSE06 gives these bands a gap of 2.17 eV.", "The holes are so heavy that they may hop rather than move in bands, which the calculation assumes.", "The bands have a gap of 1.40 eV, against a gap of 1.40 eV without spin–orbit coupling.", "Within 0.3 eV of their top, the valence bands have maxima at the zone-boundary point k = (0, 0.5, 0) (one valley). Here k is in the reciprocal axes of the conventional cell. Valleys with a barrier of under 15 meV between them count as one. Where two bands cross, the interpolation can make the crossing look like a valley.", "The sums count the calculated bands' states within 1.2 eV of the band edges, with BoltzTraP2's limit on the Fermi function's argument (fd._FD_XMAX) set to 60. For the second set, our script finds the mean squared velocity at each energy in bins of 0.005 meV, on up to eight randomly shifted k-meshes.", "BoltzTraP2 interpolated the bands from 333 k-points that symmetry leaves distinct, and misses further points near the edges by about 1 meV. The crystal's lattice planes lie up to 11.2 Å apart, so each k-point near a band edge was put on a line of 12 across the zone, at right angles to those planes. As a check, the sums were repeated with lines of half as many, and with a Fourier series that is smoother from one line to the next, each time with other random shifts. That changes the given tables of Seebeck coefficients and conductivities by 3% or less, with a coefficient's size taken as at least 86 μV/K and at most 500.", "The undoped values hang on the gap, and the coefficient above all on the assumption that electrons and holes have the same relaxation time. At 300 and 600 K so few carriers cross the gap that they aren't given.", "The values without an axis are for grains of all orientations side by side. In so low a symmetry the axes are the conductivity's principal ones, which are found anew at each doping and temperature. It can conduct under 5% as well along the second and along the third as it does at best, so the coefficient there is of little use, and a few carriers of the other sign can set it.", "The remaining notes are on the crystal's structure and ground state.", "Its volume ends 5% smaller than in the measured structure from which it began. The calculation leaves out thermal and zero-point expansion."]}, "run_times": {"this_property": ["r²SCAN single point, 2 runs (50 atoms): 9 s (24 k-points) and 18 s (90 k-points) on 16 vCPUs (AMD EPYC).", "r²SCAN single point with band energies, 2 runs (50 atoms, 24 k-points): 14 s (bands at 45 k-points) and 33 s (bands at 114 k-points) on 16 vCPUs (AMD EPYC).", "r²SCAN+SOC single point with band energies, 2 runs (50 atoms, 24 k-points): 68 s (bands at 46 k-points) and 80 s (bands at 98 k-points) on 16 vCPUs (Intel Xeon).", "r²SCAN+SOC single point with band energies, 2 runs (50 atoms, 24 k-points): 90 s (bands at 113 k-points) and 2.1 min (bands at 114 k-points) on 16 vCPUs (Intel Xeon).", "BoltzTraP2, band interpolation and Boltzmann transport, 3 runs (50 atoms, 6 bands): from 5 s (168 irreducible k-points) to 7 s (333 irreducible k-points) on 4 vCPUs (AMD EPYC), summing to 18 s.", "BoltzTraP2, band interpolation and search for valleys (50 atoms, 6 bands, 112 irreducible k-points): 2 s on 4 vCPUs (Intel Xeon).", "Together these used 2.0 vCPU-hours."]}}